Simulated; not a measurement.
{"formula": "MgInAlO4", "space_group": "P4_122", "property": "band gap", "method": {"name": "HSE06, without phonons or spin–orbit coupling, but for the values that name the coupling", "program": "dft", "known_error": "In our tests on crystals other than halides to which it gave 4 to 6 eV, HSE06 missed 14 measured band gaps by 0.4 eV on average, nearly always too narrow, and 28 edges of absorption by as much, either way."}, "structure": {"cell": {"a": 6.054, "c": 8.42}, "sites": [["Mg", "4c", 0.2522, 0.2522, 0.375], ["In", "4a", 0, 0.2678, 0], ["Al", "4b", 0.5, 0.2685, 0], ["O", "8d", 0.0363, 0.2739, 0.7435], ["O", "8d", 0.2747, 0.4903, 0.9784]], "relaxed_in": "r²SCAN", "starting_structure": "a calculated one from the Open Quantum Materials Database"}, "values": {"band_gap_eV": 4.46, "gap_type": "direct", "valence_top_at": "Γ", "conduction_bottom_at": "Γ", "least_direct_gap_eV": 4.46, "band_gap_with_spin_orbit_eV": 4.46}, "ground_state": {"method": "r²SCAN", "program": "dft", "energy_above_hull_meV_per_atom": 51, "band_gap_eV": 3.5, "magnetic_order": "none"}, "notes_on_the_results": {"notes": ["Spin–orbit coupling doesn't change the gap in r²SCAN on this structure, and so is taken not to change HSE06's."]}, "run_times": {"this_property": ["HSE06 single point with band energies (28 atoms, 3×3×3 k-mesh, bands at 6 k-points): 29 s on 16 vCPUs (AMD EPYC).", "r²SCAN+SOC single point with band energies (28 atoms, 36 k-points, with a search for the band edges over many further k-points): 66 s on 16 vCPUs (AMD EPYC).", "Together these used 25 vCPU-minutes.", "Of these, the runs added for a study of the band edges with spin–orbit coupling (methods run: r²SCAN+SOC) used 18 vCPU-minutes.", "A calculation may also rest on runs that weren't added for it."]}}